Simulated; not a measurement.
{"material": "amorphous SiO₂/largely crystalline HfO₂ with an oxide layer of 50% P and 50% V, at 10.9×10¹⁴ cations/cm²", "family": "thinner and thicker dipole layers between amorphous silica and largely crystalline hafnia", "design": {"dopant": "P", "codopant": "V", "share": 50, "cations": 12}, "added_cations_1e14_per_cm2": {"P": 5.44, "V": 5.44}, "method": "Learned potentials made this structure. NEP89 quenched the two films, and PET-MAD relaxed them, and then, with every mass set to 25 u, melted the middle of the stack at 5000 K, held it at 3200 K for 4.5 ps, cooled it to 1400 K in 9 ps and then to 100 K, and relaxed it. r²SCAN at 500 eV (PAW, Γ point, dipole correction) then relaxed it for up to 12 steps, towards 0.12 eV/Å. Atoms tagged 0 stayed where the potentials put them, and those tagged 2 moved as one body. The undoped stacks' and crystalline oxides' values were calculated beforehand in the DFT code, with the same PAW files. A threshold shift is the vacuum step of a blank, which is the same stack with a layer of HfO₂, less this stack's. In trials with P alone, at eight cations a cell, no chain of bonds joined the silica to the hafnia in 3 of 16 cells. The shift of such a cell is that of two separate faces with the oxide between them, and not of a bonded gate stack. The blank's layer has as many cations as this one. What HSE06 adds to the blank is taken from a blank with eight. No cell was tested for whether bonds still join the silica to the hafnia.", "check_against_measurements": "At this dose the method failed its check. With La, Al and Y, mean shifts from the blank were 0.37 V off, where predicting no shift gives 0.29, though the three came out in the measured order. From the stack with no layer, which wasn't the check's zero, they were 0.20 V off. The measured values were interpolated or scaled from other doses, and the other elements and quantities are unchecked at this one. No measured shift was compared for P. No measured shift was compared for V.", "limits": "There is no silicon channel, gate metal or fixed charge, and the layer was put at the interface by hand. The potentials have no explicit long-range electrostatics. PET-MAD's energies favour large dipoles more than r²SCAN's do, so it probably exaggerates differences between layers. The slab's free faces can set its gap. The melt's height is fixed by an assumed volume for each oxide, which the added thickness mostly repeats.", "note": "This is one small glass. Its step scatters from glass to glass by 0.6 to 1.2 V, depending on the layer, so only the mean of many is a prediction. A state's shares are as the DFT code divides it among the atoms, and another division would give other shares.", "zero_of_the_shifts": "The blank only adds HfO₂ to HfO₂, which should shift nothing, yet its vacuum step lies 0.41 ± 0.05 V from that of the stack with no layer, for an unknown cause. So the zero of these shifts is unsure by about that much, and those from the blank were mostly more negative than the measured ones.", "r2SCAN": {"vacuum_step_hafnia_less_silica_eV": -1.772, "slab_gap_eV": 1.76, "highest_filled_state_shares": {"Si": 0.0, "O": 0.95, "Hf": 0.01, "V": 0.03, "P": 0.02}, "lowest_empty_state_shares": {"Si": 0.0, "O": 0.27, "Hf": 0.03, "V": 0.7, "P": 0.0}, "threshold_shift_V": -0.374, "largest_force_left_eV_per_angstrom": 0.092, "dopants": {"P": {"effective_coordination_number": 3.89, "oxygen_bond_angstrom": 1.534, "share_of_its_oxygens_on_Si": 0.27, "share_of_its_oxygens_on_Hf": 0.18}, "V": {"effective_coordination_number": 3.57, "oxygen_bond_angstrom": 1.72, "share_of_its_oxygens_on_Si": 0.0, "share_of_its_oxygens_on_Hf": 0.54}}, "Si_O_Si_bridges": 45, "oxygens_on_one_Si": 6, "O_O_bonds": 0}, "structure_from_the_learned_potentials": {"cell_angstrom": [10.5, 10.5, 32.0], "elements": "Si O O Si O O Si O O O O O O O O O O O Si Si O Si O O O O Si Si O O Si O O Si Si O Si O Si Si O O O O Si Si O O O O O O O Si Si O O O Si Si Si O O Si O O O Si O O O Si O Hf Hf O Hf O O O Hf O O Hf O O O O O O Hf Hf Hf O O O O Hf O Hf Hf O O Hf Hf O O Hf O Hf Hf O Hf O Hf O Hf O O O O O Hf O O Hf O O O Hf O O O O O O O O O O O Hf O Hf O O O V O V O O O P P P O O O O V O O P O O O P O O V O O P O O O O O O O O O O V V", "tags": "110110010111001001101111011001000100010100000111100100100011011010001010111222122112212221121211222211121221122221121111221122121121211221221112111111111111111111111111111111111111111111", "positions_angstrom": [[4.076, 9.74, 11.384], [3.613, 6.775, 9.724], [6.627, 9.704, 5.43], [8.63, 9.65, 13.487], [7.738, 6.332, 12.296], [6.718, 4.893, 7.623], [4.509, 2.993, 8.336], [5.888, 2.912, 9.169], [7.6, 8.615, 7.721], [9.449, 0.167, 12.579], [5.247, 5.875, 11.564], [0.326, 10.093, 10.408], [5.556, 5.339, 5.286], [1.045, 4.351, 5.947], [4.012, 9.63, 9.792], [8.348, 3.036, 8.287], [1.243, 9.675, 5.56], [7.385, 4.793, 10.196], [1.035, 6.109, 11.095], [0.204, 8.68, 6.337], [4.094, 8.232, 11.926], [10.349, 0.824, 11.414], [2.926, 0.181, 11.944], [0.971, 7.45, 10.141], [4.457, 6.346, 7.406], [7.508, 1.46, 11.429], [3.879, 6.724, 11.32], [7.862, 9.688, 6.506], [9.864, 2.401, 6.25], [0.812, 4.683, 10.34], [4.021, 10.445, 8.446], [7.293, 3.114, 5.838], [2.915, 6.08, 5.313], [0.883, 3.114, 9.907], [3.371, 5.82, 8.469], [4.822, 3.277, 6.757], [7.117, 3.914, 8.867], [10.161, 2.13, 10.415], [1.555, 5.878, 6.202], [6.775, 6.056, 11.019], [3.652, 4.265, 8.886], [3.831, 10.454, 5.326], [1.917, 5.953, 7.784], [3.85, 1.557, 8.536], [6.113, 4.17, 6.285], [2.382, 1.696, 11.967], [6.7, 7.298, 9.956], [10.359, 6.198, 12.169], [2.118, 2.596, 20.697], [1.891, 1.73, 6.179], [5.171, 9.845, 7.464], [2.256, 2.452, 10.537], [8.015, 0.734, 6.995], [0.844, 2.901, 6.683], [9.122, 6.659, 13.058], [9.223, 9.119, 5.828], [2.683, 10.059, 7.611], [0.941, 3.118, 8.297], [0.109, 8.705, 9.56], [7.58, 8.498, 9.346], [2.395, 0.167, 6.124], [2.479, 6.106, 11.861], [9.083, 8.244, 9.845], [8.362, 2.306, 6.816], [0.899, 1.457, 12.473], [4.749, 7.971, 5.407], [0.517, 7.113, 5.945], [4.431, 6.442, 5.792], [9.302, 8.214, 13.396], [0.293, 8.938, 7.944], [6.64, 6.836, 17.599], [5.069, 9.499, 5.865], [10.316, 7.482, 23.025], [1.286, 9.22, 22.691], [9.128, 7.479, 21.271], [3.702, 9.144, 24.894], [4.82, 7.396, 25.183], [6.185, 0.393, 26.656], [5.549, 7.385, 22.968], [3.701, 5.65, 24.895], [4.817, 0.395, 25.181], [3.108, 5.139, 16.956], [5.116, 2.5, 20.822], [7.483, 9.138, 26.284], [3.702, 2.147, 24.893], [2.735, 5.914, 20.925], [8.953, 5.642, 24.895], [6.229, 2.139, 24.697], [8.627, 0.389, 26.706], [2.14, 0.491, 22.634], [1.378, 5.897, 22.598], [2.234, 9.143, 26.288], [6.321, 5.532, 22.587], [3.378, 3.897, 26.707], [9.318, 4.309, 19.392], [1.219, 3.435, 14.488], [8.627, 3.887, 26.705], [4.817, 3.898, 25.181], [8.632, 7.391, 26.712], [7.48, 2.138, 26.282], [5.39, 2.754, 18.649], [4.398, 6.777, 18.881], [1.282, 0.478, 18.952], [2.232, 2.145, 26.283], [2.341, 2.154, 18.704], [0.936, 3.896, 26.657], [8.954, 9.138, 24.894], [0.355, 9.318, 18.962], [2.38, 7.619, 22.739], [10.071, 7.39, 25.186], [10.067, 3.89, 25.182], [0.983, 9.134, 24.704], [7.482, 5.64, 26.284], [10.047, 0.228, 23.055], [5.957, 9.111, 22.008], [3.384, 7.398, 26.714], [1.252, 2.268, 22.492], [10.311, 3.833, 23.032], [7.979, 8.967, 21.959], [8.239, 5.877, 22.152], [6.23, 9.137, 24.7], [6.19, 7.391, 26.657], [3.693, 4.038, 21.123], [5.261, 5.438, 20.916], [6.186, 3.894, 26.655], [2.232, 5.646, 26.287], [5.25, 0.276, 22.911], [0.979, 2.139, 24.699], [4.991, 3.904, 23.043], [6.051, 2.143, 22.513], [6.23, 5.641, 24.699], [4.049, 1.372, 18.246], [0.98, 5.639, 24.701], [2.342, 4.03, 22.727], [9.971, 1.965, 21.222], [3.378, 0.397, 26.706], [8.952, 2.138, 24.891], [0.838, 0.964, 15.284], [0.94, 7.39, 26.662], [0.936, 0.395, 26.656], [0.006, 9.295, 21.038], [9.169, 4.133, 21.42], [2.029, 8.21, 19.33], [10.068, 0.39, 25.182], [1.098, 2.776, 17.21], [6.642, 4.585, 19.038], [3.678, 3.783, 19.13], [9.193, 0.409, 21.549], [7.186, 7.058, 20.206], [6.15, 6.145, 19.248], [9.353, 5.86, 14.458], [7.602, 10.097, 17.461], [7.208, 9.658, 12.667], [6.869, 0.151, 11.465], [7.417, 0.091, 18.999], [6.609, 6.6, 16.063], [4.284, 8.502, 20.902], [7.67, 0.967, 21.869], [8.873, 10.405, 19.588], [0.018, 5.748, 21.112], [0.28, 2.347, 15.803], [9.292, 3.604, 15.489], [9.97, 9.455, 17.067], [2.745, 3.422, 14.304], [5.382, 3.684, 16.885], [5.34, 0.216, 11.687], [6.431, 9.79, 19.795], [8.9, 10.402, 16.537], [3.382, 4.811, 14.224], [7.241, 7.666, 15.281], [3.348, 7.376, 20.052], [1.189, 5.354, 18.668], [3.165, 2.653, 13.001], [8.988, 5.049, 15.711], [7.055, 9.87, 10.098], [5.218, 6.162, 15.619], [3.463, 2.816, 15.504], [7.086, 1.566, 18.905], [9.676, 5.684, 16.923], [7.422, 3.586, 22.203], [9.221, 1.367, 16.673], [7.45, 5.194, 15.901], [9.776, 7.398, 19.256], [8.493, 10.105, 15.066], [10.155, 5.665, 18.725], [4.219, 4.616, 15.992]]}, "structure_after_r2SCAN": {"cell_angstrom": [10.5, 10.5, 32.0], "elements": "Si O O Si O O Si O O O O O O O O O O O Si Si O Si O O O O Si Si O O Si O O Si Si O Si O Si Si O O O O Si Si O O O O O O O Si Si O O O Si Si Si O O Si O O O Si O O O Si O Hf Hf O Hf O O O Hf O O Hf O O O O O O Hf Hf Hf O O O O Hf O Hf Hf O O Hf Hf O O Hf O Hf Hf O Hf O Hf O Hf O O O O O Hf O O Hf O O O Hf O O O O O O O O O O O Hf O Hf O O O V O V O O O P P P O O O O V O O P O O O P O O V O O P O O O O O O O O O O V V", "tags": "110110010111001001101111011001000100010100000111100100100011011010001010111222122112212221121211222211121221122221121111221122121121211221221112111111111111111111111111111111111111111111", "positions_angstrom": [[4.049, 9.734, 11.384], [3.604, 6.779, 9.722], [6.627, 9.704, 5.43], [8.638, 9.647, 13.339], [7.712, 6.348, 12.308], [6.718, 4.893, 7.623], [4.509, 2.993, 8.336], [5.887, 2.916, 9.167], [7.6, 8.615, 7.721], [9.393, 0.217, 12.448], [5.238, 5.869, 11.547], [0.376, 10.175, 10.347], [5.556, 5.339, 5.286], [1.045, 4.351, 5.947], [3.997, 9.632, 9.793], [8.348, 3.036, 8.287], [1.243, 9.675, 5.56], [7.382, 4.792, 10.2], [1.042, 6.146, 11.035], [0.204, 8.68, 6.337], [4.097, 8.227, 11.926], [10.364, 0.878, 11.364], [2.88, 0.15, 11.942], [0.97, 7.513, 10.128], [4.457, 6.346, 7.406], [7.437, 1.468, 11.362], [3.872, 6.725, 11.316], [7.862, 9.688, 6.506], [9.864, 2.401, 6.25], [0.899, 4.73, 10.258], [4.021, 10.445, 8.446], [7.293, 3.114, 5.838], [2.915, 6.08, 5.313], [0.922, 3.149, 9.902], [3.371, 5.82, 8.469], [4.822, 3.277, 6.757], [7.117, 3.914, 8.867], [10.174, 2.21, 10.422], [1.555, 5.878, 6.202], [6.771, 6.058, 11.017], [3.652, 4.265, 8.886], [3.831, 10.454, 5.326], [1.917, 5.953, 7.784], [3.85, 1.557, 8.536], [6.113, 4.17, 6.285], [2.375, 1.675, 11.997], [6.726, 7.296, 9.954], [10.293, 6.151, 12.013], [2.285, 2.75, 20.469], [1.891, 1.73, 6.179], [5.171, 9.845, 7.464], [2.271, 2.48, 10.588], [8.015, 0.734, 6.995], [0.844, 2.901, 6.683], [9.146, 6.689, 12.965], [9.223, 9.119, 5.828], [2.683, 10.059, 7.611], [0.941, 3.118, 8.297], [0.107, 8.765, 9.555], [7.565, 8.523, 9.342], [2.395, 0.167, 6.124], [2.452, 6.153, 11.857], [9.069, 8.373, 9.88], [8.362, 2.306, 6.816], [0.882, 1.468, 12.485], [4.749, 7.971, 5.407], [0.517, 7.113, 5.945], [4.431, 6.442, 5.792], [9.397, 8.256, 13.216], [0.293, 8.938, 7.944], [6.646, 7.036, 17.301], [5.069, 9.499, 5.865], [10.423, 7.689, 22.767], [1.404, 9.431, 22.444], [9.228, 7.72, 21.02], [3.809, 9.368, 24.643], [4.926, 7.619, 24.932], [6.291, 0.616, 26.405], [5.68, 7.612, 22.708], [3.807, 5.873, 24.644], [4.924, 0.618, 24.93], [3.269, 5.518, 16.74], [5.281, 2.754, 20.557], [7.59, 9.362, 26.033], [3.809, 2.37, 24.642], [2.845, 6.128, 20.696], [9.059, 5.865, 24.644], [6.335, 2.362, 24.446], [8.734, 0.612, 26.455], [2.262, 0.697, 22.422], [1.481, 6.101, 22.345], [2.341, 9.366, 26.037], [6.422, 5.755, 22.337], [3.485, 4.12, 26.456], [9.469, 4.429, 19.194], [1.235, 3.506, 14.414], [8.734, 4.111, 26.454], [4.924, 4.121, 24.93], [8.739, 7.614, 26.461], [7.586, 2.362, 26.031], [5.517, 2.967, 18.397], [4.516, 7.014, 18.657], [1.43, 0.635, 18.718], [2.338, 2.368, 26.032], [2.489, 2.31, 18.478], [1.042, 4.119, 26.406], [9.06, 9.362, 24.643], [0.492, 9.486, 18.717], [2.483, 7.82, 22.522], [10.178, 7.614, 24.935], [10.174, 4.114, 24.931], [1.089, 9.357, 24.453], [7.589, 5.863, 26.033], [10.159, 0.446, 22.805], [6.067, 9.345, 21.758], [3.49, 7.621, 26.463], [1.372, 2.467, 22.244], [10.427, 4.056, 22.784], [8.089, 9.212, 21.705], [8.334, 6.11, 21.883], [6.337, 9.36, 24.449], [6.297, 7.614, 26.406], [3.805, 4.254, 20.856], [5.385, 5.667, 20.654], [6.292, 4.117, 26.404], [2.338, 5.869, 26.036], [5.379, 0.509, 22.664], [1.085, 2.362, 24.448], [5.085, 4.129, 22.79], [6.162, 2.377, 22.265], [6.336, 5.864, 24.448], [4.22, 1.559, 18.029], [1.087, 5.862, 24.45], [2.446, 4.238, 22.467], [10.113, 2.165, 20.964], [3.484, 0.62, 26.455], [9.058, 2.361, 24.64], [1.032, 1.062, 15.338], [1.047, 7.613, 26.411], [1.043, 0.618, 26.406], [0.131, 9.506, 20.787], [9.26, 4.356, 21.197], [2.148, 8.384, 19.082], [10.174, 0.613, 24.931], [1.076, 2.981, 17.157], [6.8, 4.811, 18.796], [3.795, 3.985, 18.87], [9.31, 0.633, 21.288], [7.318, 7.3, 19.898], [6.273, 6.362, 18.981], [9.506, 5.939, 14.364], [7.662, 10.186, 17.286], [7.208, 9.616, 12.548], [6.815, 0.155, 11.401], [7.509, 0.284, 18.779], [6.71, 6.735, 15.782], [4.359, 8.743, 20.694], [7.802, 1.229, 21.609], [8.965, 10.608, 19.368], [0.12, 5.949, 20.834], [0.337, 2.428, 15.755], [9.35, 3.709, 15.457], [10.037, 9.538, 16.861], [2.761, 3.46, 14.277], [5.475, 3.956, 16.663], [5.3, 0.213, 11.711], [6.509, 10.035, 19.612], [8.951, 10.468, 16.348], [3.403, 4.831, 14.044], [7.391, 7.774, 15.003], [3.471, 7.591, 19.828], [1.354, 5.526, 18.482], [3.199, 2.539, 13.089], [9.095, 5.167, 15.624], [6.939, 9.885, 10.026], [5.353, 6.299, 15.24], [3.441, 3.002, 15.559], [7.204, 1.754, 18.621], [9.764, 5.835, 16.82], [7.531, 3.82, 22.011], [9.269, 1.434, 16.48], [7.549, 5.342, 15.742], [9.919, 7.591, 19.044], [8.523, 10.165, 14.9], [10.32, 5.825, 18.608], [4.293, 4.848, 15.769]]}, "run_times": ["melt and quench of 2 cells with the learned potential PET-MAD, 64 runs (186 atoms): 2,482 to 6,458 s each on 4 vCPUs (AMD EPYC, Intel Xeon).", "r²SCAN relaxation, 127 runs (186 atoms): 178 to 1,046 s each on 16 vCPUs (AMD EPYC, Intel Xeon).", "HSE06 single point, 4 runs (186 atoms): 775 to 1,343 s each on 16 vCPUs (AMD EPYC, Intel Xeon)."]}